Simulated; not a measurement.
{"formula": "YbRuIrGe2", "space_group": "I-4m2", "property": "Bader charges", "method": {"name": "r²SCAN, with Bader's analysis of the density", "program": "our DFT code", "known_error": "In our tests on over 100 crystals, our DFT code's and VASP's mean charges of an element differed by 0.01 e in the median, and by about 0.3 e at most, in perchlorates, where our DFT code's match a calculation with all the electrons."}, "notes": ["A Bader charge is not an oxidation state: in a salt it's usually smaller, and in an alloy it also counts how the atoms share the space.", "Our own script averages the atoms' charges, and gives any maximum of the density on a bond between two like atoms of a non-metal or metalloid to those atoms.", "Electrons between the atoms, as in an electride, count as an atom's unless the density has a maximum there.", "The values leave out spin–orbit coupling.", "The remaining notes are on the crystal's structure and ground state.", "r²SCAN binds trivalent Yb too weakly, by about 0.6 eV for each Yb atom beyond its usual error, and divalent YbCl₂ by 0.4, in our tests against measurement. It also puts Yb's filled 4f levels too high, which narrows the gap of a compound of divalent Yb or closes it."], "caution": "The crystal's structure or ground state is in some doubt; see the notes after the results.", "structure": {"cell": {"a": 4.194, "c": 10.026}, "sites": [["Yb", "2a", 0, 0, 0], ["Ru", "2c", 0, 0.5, 0.25], ["Ir", "2d", 0, 0.5, 0.75], ["Ge", "4e", 0, 0, 0.3726]], "relaxed_in": "r²SCAN", "starting_structure": "a calculated one from the Open Quantum Materials Database"}, "values": {"mean_charges_e": {"Yb": 1.54, "Ru": -0.49, "Ir": -1.05, "Ge": 0.0}, "mean_basin_volumes_Å3": {"Yb": 15.8, "Ru": 18.5, "Ir": 21.5, "Ge": 16.2}}, "ground_state": {"method": "r²SCAN", "program": "our DFT code", "energy_above_hull_meV_per_atom": 0, "magnetic_order": "ferromagnetic", "kind_of_order_is_decided_in_this_method": false}, "notes_on_the_results": {"notes": ["The remaining notes are on the crystal's structure and ground state.", "The magnetic order is undecided, since the lowest states are too close to rank with confidence. DFT often gives a metal weak moments that the real one lacks, so this one's may not be real.", "Spin–orbit coupling takes the ground state's density of states at the Fermi level from 0.79 to 1.30 per eV per atom. So large a change may come from a sharp peak, and is then unreliable."]}, "run_times": {"this_property": ["Our DFT code, r²SCAN single point with Bader charges (5 atoms, 1,152 k-points, spin-polarised): 12 min on 4 vCPUs (Intel Xeon)."]}}